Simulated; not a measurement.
{"step": "Ni(CO)4* → Ni(CO)3* + CO*", "covered_by": "CO*, 6 in the cell, or 5.2 a nm²", "face": "NiSi₂(111)", "about": "Part of a network of reactions for the thermal atomic layer deposition of NiSi2 on itself. The slab was cut from the crystal at rev-vdW-DF2's lattice (a = 5.437 Å), and is 10.9 Å thick, with its lowest 50% of atoms held and Si outermost. In rev-vdW-DF2 it had the lowest surface energy of 18 endings of 9 low-index faces that aren't polar, each in its smallest cell, at chemical potentials midway between those of the film's equilibria with its two neighbouring solids. In rev-vdW-DF2's tests of this slab with Cl, CO and an adatom, a finer k-mesh than the energies' moved an energy of adsorption by up to 0.02 eV (2.5%), a wider cell (where the site was the same) by 0.009 eV (1.1%), and more held layers by 0.01 eV (1.2%), where the percentages are of those energies' mean size.", "method": "Plane-wave PAW DFT in our DFT code. rev-vdW-DF2 made the structures and vibrations, from starts that learned potentials proposed, and r²SCAN+rVV10, optB88-vdW and RPBE are single points on those structures. optB88-vdW is close kin to rev-vdW-DF2, so their agreement shows little. RPBE has no dispersion, so it binds large fragments too weakly, to the slab and to each other. A star marks what is adsorbed. Energies are electronic, with no zero-point energy unless they say so. PET-MAD ran with D3 dispersion. The slab is Ni36Si72, with its lowest 54 atoms held, in a cell of 1.15 nm² by 30 Å, with a dipole correction. Its k-mesh is 2×2 shifted for structures and 3×3 shifted for energies, which are extrapolated from a Gaussian smearing of 0.2 eV. Each energy had a search for lower electronic states. rev-vdW-DF2's also tested for a magnet, and the other methods have spin only where it found one. In a bond or a structure the slab's atoms are marked (s) and the layer's (l), and z is from the slab's highest atom under the layer alone. Atoms count as bonded within 1.22 times the sum of their covalent radii plus 0.1 Å, and hollows of different stacking aren't told apart. Wavenumbers are with the slab held still, so by the reduced mass the stretch of a bond to one of its atoms is too low, by up to about half where that atom is much the lighter. The layer is held still too, so the stretch of a heavy atom's bond to one of its light atoms can be several times too low. The layer's copies are spectators, and whatever the equation names is added to them. Every structure has that same count, which stay whole on the slab but are arranged anew, and its energy is taken against the layer alone, as its own search arranged it, which needn't be the lowest way. What is added can squeeze the spectators into the rest of a small cell, which can cost more than on a wide face at this coverage. Only a metal atom that is added, bare or in a complex, may bond to spectators, and not if one of its ligands is their like. Any other bond to one counts as another species, and so as another step. Whether such a layer would form, or last at a process's temperature, isn't tested here. Each reactant and product is at its lowest found, in a cell of its own with the whole layer. But Ni(CO)4* was sought by landing the free molecule, so a lower form may lie behind a barrier. A path may pass through such a form, and the values still count from the given one.", "the_layer_alone_in_rev-vdW-DF2": {"copies_by_their_bonds": {"C to 1 Si": 4, "C to 1 Ni and 1 Si": 2}}, "search": "The learned potential PET-MAD began 18 scans and 40 guesses with the bonds half made, tried tops in 64 further arrangements of the spectators, and refined the lowest. DFT tried 3 of its lowest paths, and a lower one may exist. Moves between sites, of the spectators too, are taken to be faster than the step.", "known_errors": ["Against 15 barriers of small molecules on Ru, Rh, Ir and NiAl, derived from measurements (three are those of functionals that match molecular beams, one of them RPBE), the mean absolute error was 0.41 eV (46% of the mean size) in rev-vdW-DF2, 0.50 (55%) in r²SCAN+rVV10, 0.35 (39%) in optB88-vdW and 0.16 (18%) in RPBE. On average rev-vdW-DF2 put the 7 from the gas 0.56 eV (77%) too low, the 5 splittings on the surface 0.29 eV (31%) too low and the 3 recombinations 0.28 eV (22%) too high. In rev-vdW-DF2, 29 differences between them of over 0.2 eV (0.87 on average) were 58% off, and 86% had the right sign. So rev-vdW-DF2 missed our pass mark (0.2 eV and 25%, with differences under 50% off and 85% right in sign). RPBE met it. Trends between faces are barely tested. No measured case had a halogen, a precursor or a large ligand, or was on Mo or a silicide.", "In all 26 whole reactions that were checked against tabulated enthalpies (of metal halides, carbonyls and RuO₄), all four methods put the way from the gaseous precursor to the film too far uphill, by a mean 1.6 to 1.9 eV a molecule (47% to 57% of the mean size). Their spread doesn't show this error, and how it's shared among the steps is unknown.", "That check is of clean faces. Among spectators only two values were checked, water's binding among O on Ru and CO's barrier to burning among O on Rh (with 0.44 of a layer, against the measured 0.5), and the mean absolute error was 0.18 eV (20% of the mean size) in rev-vdW-DF2, 0.33 (37%) in r²SCAN+rVV10, 0.18 (21%) in optB88-vdW and 0.27 (30%) in RPBE. These are too few for a pass.", "A lower arrangement may exist. A fragment that is no step's reactant has seldom had such a start.", "Of 161 random states and tops on covered faces, a search twice as long from another seed found one lower by over 0.1 eV for 29 (18%), by 1.12 eV at most, and only a higher one for 25. It found one for 1 of the 2 that had none.", "In 14 random cases with no spin in the narrower cells, VASP's r²SCAN+rVV10 gave the saddles' heights over their two ends within 0.008 eV of this program's on average (1.0% of their mean size), and 0.04 eV at worst."], "outcome": "The top is a saddle that was converged on DFT's forces, with a negative curvature along its mode. DFT relaxations from its two sides gave the structures before and after it. Those could stop at 0.05 eV/Å, so either may be a shelf and no true minimum.", "top_above_the_reactants_eV": {"covered": {"rev-vdW-DF2": 0.47, "r²SCAN+rVV10": 0.53, "optB88-vdW": 0.53, "RPBE": 1.38, "range": "0.91 eV, 125% of their mean size (0.06 eV without RPBE)"}, "clean": {"rev-vdW-DF2": 0.44, "r²SCAN+rVV10": 0.42, "optB88-vdW": 0.51, "RPBE": 0.98}}, "top_above_the_free_molecule_eV": {"covered": {"rev-vdW-DF2": -0.03, "r²SCAN+rVV10": -0.05, "optB88-vdW": -0.16, "RPBE": 1.68, "range": "1.84 eV, 383% of their mean size (0.13 eV without RPBE)", "signs": "differ, but only by RPBE's"}, "clean": {"rev-vdW-DF2": 0.07, "r²SCAN+rVV10": -0.01, "optB88-vdW": 0.01, "RPBE": 1.18}}, "rise_of_the_top_from_the_clean_face_eV": {"rev-vdW-DF2": -0.1, "r²SCAN+rVV10": -0.04, "optB88-vdW": -0.17, "RPBE": 0.5, "range": "0.67 eV, 331% of their mean size (0.13 eV without RPBE)", "signs": "differ, but only by RPBE's"}, "rates": {"about": "By transition-state theory, at kT/h over the highest in free energy of the top and the two sides, with no tunnelling, diffusion or count of equivalent paths. Where two fragments meet, a constant is per site, and is to be multiplied by both coverages. The adsorbate's atoms vibrate harmonically on a rigid slab, with imaginary modes and those under 50 cm⁻¹ raised to that, which understates the entropy of what is loosely bound. They leave out the layer's own vibrations and the entropy of its arrangements. The products apart have no energy here, so no rise to them is counted.", "°C": [200, 300, 400], "forward": {"rev-vdW-DF2_zero_point_change_to_the_top_eV": -0.05, "rev-vdW-DF2_prefactor_over_the_top_at_300_°C_per_s": "2.0e+11", "log10_rate_constant_per_s": {"rev-vdW-DF2": [6.8, 7.6, 8.2], "r²SCAN+rVV10": [6.1, 7.0, 7.7], "optB88-vdW": [6.2, 7.1, 7.7], "RPBE": [-2.9, -0.4, 1.4], "range": [9.7, 8.0, 6.8], "range_without_RPBE": [0.7, 0.6, 0.5]}}, "from_the_gas": {"about": "Of an ideal gas that is trapped at every collision, and then either leaves or takes this step, on 15 sites a nm². It assumes a free way to where the path begins, which may be a ready hole in the layer, so the real chance may be orders of magnitude lower.", "collisions_per_site_and_s_at_10_Pa": [6200.0, 5600.0, 5200.0], "log10_chance_per_collision_if_the_way_in_is_free": {"rev-vdW-DF2": [-4.8, -4.7, -4.6], "r²SCAN+rVV10": [-4.5, -4.5, -4.4], "optB88-vdW": [-3.4, -3.5, -3.6], "RPBE": [-23.0, -19.7, -17.4], "range": [19.6, 16.2, 13.8], "range_without_RPBE": [1.4, 1.2, 1.0]}}}, "in_rev-vdW-DF2": {"apart": {"Ni(CO)4*": "it lies clear of the slab"}, "along_the_path": {"before": {"eV_against_the_top_on_the_structures_mesh": -0.04, "parting_Ni1–C4_Å": 2.01, "bonded": "Ni to 1 Si; C to 1 Si (×2)"}, "top": {"eV_against_the_top_on_the_structures_mesh": 0.0, "parting_Ni1–C4_Å": 2.33, "bonded": "Ni to 1 Ni and 2 Si; C to 1 Si (×2)"}, "after": {"eV_against_the_top_on_the_structures_mesh": -0.37, "parting_Ni1–C4_Å": 3.4, "bonded": "Ni to 1 Si; C to 1 Si"}}, "at_the_top": {"bonds_to_the_slab_Å": {"Ni1–Si(s)": [2.65, 2.78], "Ni1–Ni(s)": [2.69], "C2–Si(s)": [2.0], "C4–Si(s)": [1.88]}, "own_bonds_Å": {"Ni1–C2": 1.94, "C2–O3": 1.18, "Ni1–C4": 2.33, "C4–O5": 1.17, "Ni1–C6": 1.81, "C6–O7": 1.15, "Ni1–C8": 1.8, "C8–O9": 1.15}, "bader_charge_e": -1.0, "bader_charges_e": {"Ni1": 0.44, "C2": 0.48, "O3": -1.05, "C4": 0.43, "O5": -1.05, "C6": 0.96, "O7": -1.08, "C8": 0.95, "O9": -1.08}, "work_function_eV": {"the_layer_alone": 5.04, "with_it": 5.28}, "wavenumbers_cm-1": "118i 42 56 63 74 82 87 104 112 128 191 238 293 304 324 342 346 380 419 434 447 464 481 1797 1830 2014 2040", "to_the_nearest_spectators_Å": ["C2–O(l) 2.98", "O7–O(l) 3.17", "O5–C(l) 3.19"], "structure_Å": "Ni1 0.00 0.00 1.83; C2 -1.93 -0.18 1.93; O3 -2.73 -0.13 2.79; C4 2.31 -0.28 1.80; O5 2.95 -0.26 2.78; C6 0.23 -1.63 2.57; O7 0.41 -2.55 3.23; C8 0.18 1.44 2.89; O9 0.25 2.30 3.65; Ni(s) 0.11 0.58 -0.80; Si(s) 1.99 -0.58 -0.03; Si(s) -1.82 -0.52 -0.03; O(l) -2.43 -3.11 2.12; O(l) -0.14 -5.54 2.33; C(l) 5.88 -0.98 1.73"}}, "notes": ["In RPBE the reactant lies above the free molecule at this structure, so barriers and rates from that state mean little there."], "doubts": ["The barrier to getting through the layer from the gas has no estimate here, and may be what limits this step."], "notes_on_the_results": {"doubts": ["The top, with the layer, moves an atom of the slab by about 0.87 Å, so it doesn't simply lie on the face as that was cut."]}, "run_times": ["a search for a fragment's layers with the learned potential PET-MAD (144 atoms): 4,482 s on 16 vCPUs (AMD EPYC).", "anneals by molecular dynamics, and relaxations with a learned potential, and not DFT (120 atoms): 127 s on one shared H100.", "relaxations with a learned potential, and not DFT (120 atoms): 1 s on one shared H100.", "rev-vdW-DF2 relaxation of a slab in our DFT code, 5 runs (120 atoms): 114 to 637 s each on 16 vCPUs (AMD EPYC, Intel Xeon).", "rev-vdW-DF2 single point on a slab in our DFT code, with a search for lower electronic states, 4 runs (120 to 129 atoms): 50 to 576 s each on 16 vCPUs (AMD EPYC, Intel Xeon).", "a search for a fragment's poses with the learned potential PET-MAD (117 atoms): 2,075 s on 16 vCPUs (Intel Xeon).", "a search for a step's saddles with the learned potential PET-MAD, 2 runs (117 to 129 atoms): 1,547 to 3,705 s each on 16 vCPUs (AMD EPYC).", "a search for a fragment's poses among spectators with the learned potential PET-MAD (129 atoms): 1,512 s on 16 vCPUs (Intel Xeon).", "rev-vdW-DF2 search for a saddle and its ends in our DFT code, with the learned potential PET-MAD choosing the steps (129 atoms): 1,898 s on 16 vCPUs (AMD EPYC).", "r²SCAN+rVV10 single point on a slab in our DFT code, with a search for lower electronic states, 2 runs (120 to 129 atoms): 182 to 194 s each on 16 vCPUs (AMD EPYC).", "optB88-vdW single point on a slab in our DFT code, with a search for lower electronic states, 2 runs (120 to 129 atoms): 76 to 77 s each on 16 vCPUs (AMD EPYC).", "RPBE single point on a slab in our DFT code, with a search for lower electronic states, 2 runs (120 to 129 atoms): 45 to 131 s each on 16 vCPUs (AMD EPYC, Intel Xeon).", "rev-vdW-DF2 force constants of an adsorbate by finite differences in our DFT code, 2 runs (129 atoms): 426 to 523 s each on 16 vCPUs (AMD EPYC)."]}